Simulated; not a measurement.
{"formula": "Sc4Rh2Cu", "space_group": "R-3m", "property": "plasma frequency and Fermi velocity", "method": {"name": "r²SCAN", "program": "The DFT code and BoltzTraP2 26.3.1", "known_error": "In our tests on 28 metals, its plasma frequencies missed the measured ones by 13% in the median and were mostly too high, most of all in the magnets Fe and FeSn, at 1.7 and 2.6 times the measured."}, "notes": ["BoltzTraP2 interpolated the bands from 169 irreducible k-points. The sums over the Fermi surface are at 300 K, without spin–orbit coupling. The plasma frequency is Drude's, unscreened. All electrons are taken to have one mean free path λ, which isn't calculated. Correlations that make electrons heavier are left out."], "structure": {"cell": {"a": 4.529, "c": 22.046}, "sites": [["Sc", "6c", 0, 0, 0.1276], ["Sc", "6c", 0, 0, 0.3785], ["Rh", "6c", 0, 0, 0.253], ["Cu", "3a", 0, 0, 0]], "relaxed_in": "r²SCAN", "starting_structure": "a calculated one from the Alexandria database"}, "values": {"plasma_frequency_eV": 4.05, "rms_fermi_velocity_1e5_m_per_s": 4.36, "resistivity_times_mean_free_path_1e-16_ohm_m2": 13.6, "lowest_plasma_frequency_eV": 3.87, "highest_plasma_frequency_eV": 4.13, "resistivity_times_mean_free_path_along_best_axis_1e-16_ohm_m2": 13.1, "resistivity_times_mean_free_path_along_worst_axis_1e-16_ohm_m2": 14.8}, "ground_state": {"method": "r²SCAN", "program": "dft", "energy_above_hull_meV_per_atom": 42, "magnetic_order": "none"}, "notes_on_the_results": {"notes": ["The plasma frequency is 4.13 eV in the ab plane and 3.87 along c, with a root mean square of 4.05. On their own k-mesh, these sums have 0.61 states per eV and atom at the Fermi level.", "The resistivity times λ is 13.1 × 10⁻¹⁶ Ω m² in the ab plane and 14.8 along c, with a harmonic mean of 13.6."]}, "run_times": {"this_property": ["r²SCAN single point with band energies, 2 runs (7 atoms, 392 k-points): 13 s (bands at 58 k-points) and 20 s (bands at 169 k-points) on 4 vCPUs (AMD EPYC).", "r²SCAN single point with band energies (7 atoms, 392 k-points, bands at 320 k-points): 12 s on 16 vCPUs (AMD EPYC).", "BoltzTraP2, band interpolation and Boltzmann transport, 2 runs (7 atoms, 4 bands): 3 s (58 irreducible k-points) and 3 s (169 irreducible k-points) on 4 vCPUs (AMD EPYC).", "Together these used 5.8 vCPU-minutes."]}}